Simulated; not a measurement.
{"molecule": "CoCp(C2Me2)(CO)", "what": "How (2-butyne)(carbonyl)(cyclopentadienyl)cobalt ionises, takes up an electron and breaks into ions, in the gas", "formula": "C10H11CoO", "ligands": {"Cp": "cyclopentadienyl", "C2Me2": "2-butyne", "CO": "carbonyl"}, "about": "Each species is calculated as one molecule in vacuum, in its lowest form found. Molecules are chosen to fill series, and some have never been made.", "series": ["The ions of MCp(C2Me2)(CO), in the gas", "The ions of CoCp(CO)L (L neutral), in the gas", "Ions by the loss of Cp from MCp(C2Me2)(CO), in the gas", "Ions by the loss of Cp from CoCp(CO)L (L neutral), in the gas", "Ions by the loss of C2Me2 from MCp(C2Me2)(CO), in the gas", "Ions by the loss of L from CoCp(CO)L (L neutral), in the gas", "Ions by the loss of CO from MCp(C2Me2)(CO), in the gas", "Ions by the loss of CO from CoCp(CO)L (L neutral), in the gas"], "method": {"program": "PySCF 2.15.1, with density fitting. Our own code converges most of its orbitals, by direct minimisation, moves the atoms, and does some of its sums in a faster order.", "structures": "Relaxed in ωB97X-D3(BJ) and def2-TZVP (def2-SVP on C and H past 12 atoms), with core potentials beyond Kr, and with diffuse s and p functions for an anion. Differences of its forces gave the harmonic vibrations. Hirshfeld's charges and spins rest on spherical, spin-restricted Hartree–Fock atoms in their ground configurations, with fractional fillings.", "search": "A neutral's shapes, conformers and spins were searched with the learned potential OrbMol-v2, and then with DFT. Each ion was relaxed in its likely spins, first in def2-SVP, from the neutral's structure, from forms that the potential proposed and, with up to 8 atoms, from stretched and bent ones. It's the lowest form that any start reached, even if its bonds changed. Other isomers weren't searched for, and may lie lower.", "energies": "Differences of single points on those structures, with all electrons and scalar relativity (X2C), in x2c-TZVPPall with diffuse s, p and d functions (on H, x2c-TZVPall with a diffuse s). Each electronic state is the lowest found in ωB97X-D3(BJ), and the other methods start from it. Open shells are unrestricted, and so is a singlet where that was found to lower it. The main method is ωB97M-V, whose VV10 term is added after convergence, and B2GP-PLYP is a double hybrid. Each species has the spin that is lowest in ωB97M-V, unless all three other functionals put another lower. PBE0, and r²SCAN more so, tend to spread a hole or an extra electron too widely, which makes such ions too stable. An anion counts only if it holds its electron, in ωB97M-V and at its own structure, since the energy of one that doesn't depends on the basis.", "shared_terms": "Every method's value includes the same spin–orbit shift, from two-component X2C with Boettger's screening, in a split-valence basis, with 30% exact and 70% non-collinear Slater exchange, whose spin part is scaled where a transition metal's spin would otherwise change. In tests that scaling itself lowered a state by up to 0.14 eV (2% of an ionisation energy), and which states had it isn't recorded. The shift can also miss much of a degenerate level's lowering, which matters most in small radicals of heavy metals. Adiabatic values and thresholds are for 0 K, with the same unscaled zero-point energies. Vertical ones have none. An affinity is positive where the anion lies below the neutral.", "neutrals_whose_search_was_refined_in_PBE0-D3(BJ)_in_dft": ["CoCp(C2Me2)(CO)", "Cp", "CoCp(CO)", "MeC≡CMe", "CoCp(C2Me2)", "CO"]}, "checks_against_measurements": ["On 24 measured vertical ionisation energies of transition metals' compounds (d⁰ and d¹⁰ halides and oxides, metallocenes and two carbonyls), ωB97M-V is off by a mean of 0.22 eV (2.3%), which passes the limit of 5% that was set beforehand, as do its trends. It had no case like this one, so this counts as unchecked.", "On 23 measured adiabatic ionisation energies of transition metals' compounds (small oxides, carbonyls, Cp compounds and three monofluorides), ωB97M-V is off by a mean of 0.22 eV (2.9%), which passes the limit of 5% that was set beforehand, as do its trends. It had no case like this one, so this counts as unchecked.", "On 36 measured adiabatic electron affinities of transition metals' compounds (mostly oxides and carbonyls, with only two halides), ωB97M-V is off by a mean of 0.20 eV (9.8%), which passes the limit of 12% that was set beforehand, as do its trends. It had no case like this one, so this counts as unchecked.", "On 14 measured vertical detachment energies (two thirds of them of metal halides' closed-shell anions), ωB97M-V is off by a mean of 0.13 eV (2.7%), but that is too few to judge. It gave no value for 1 more. Its mean signed error is -2.0%, and its largest is 0.22 eV. Its differences between related molecules are 17% off, and 5 of the 5 that are clearly not zero have the right sign. The other methods' mean errors are PBE0-D3(BJ) 11.1% on 14, r²SCAN-D4 15.0% on 14, B2GP-PLYP-D3(BJ) 5.4% on 14, CCSD(T) 1.2% on 14.", "On 16 measured thresholds of dissociative ionisation (of halomethanes, three hydrides and three carbonyls), ωB97M-V is off by a mean of 0.25 eV (2.1%), which passes the limit of 3% that was set beforehand, as do its trends. It had no case like this one, so this counts as unchecked.", "Vertical affinities and the other thresholds have no check of their own."], "check_of_the_search": "120 of these molecules, of up to 25 atoms, were drawn at random and calculated again from other starts, with twice the search. Of 63 main-group ones, 59 kept their ionisation energies and adiabatic affinity within 0.05 eV (about 0.5% of an ionisation energy), and in 1 a value changed by over 0.2 eV or only one search found the ion. Of 57 with a transition metal, 54 kept their ionisation energies and adiabatic affinity within 0.05 eV (about 0.5% of an ionisation energy), and in none a value changed by over 0.2 eV or only one search found the ion.", "check_in_a_second_code": "Psi4 1.11 repeated ωB97M-V's single points for 56 small molecules drawn at random, from its own first guess and with no search for the electronic state. Of 99 adiabatic ionisation energies and affinities, 88 agree within 0.02 eV (about 0.2% of an ionisation energy, or 1% of an affinity), and 9 differ by over 0.1 eV. In 8 of those Psi4's total energies are the higher, as they would be if it stopped in a higher state. The median difference is 0.3 meV. ", "doubts": ["Some of these results are doubtful; see the notes after them."], "ionisation": {"vertical_ionisation_energy": {"eV": {"ωB97M-V": 6.84, "PBE0-D3(BJ)": 6.8, "r²SCAN-D4": 7.01, "B2GP-PLYP-D3(BJ)": 7.7}, "agreement": "They agree on its sign, and span 0.90 eV (13% of ωB97M-V's).", "of_which_eV": {"spin–orbit": 0.0}}, "adiabatic_ionisation_energy": {"eV": {"ωB97M-V": 6.19, "PBE0-D3(BJ)": 6.31, "r²SCAN-D4": 6.59, "B2GP-PLYP-D3(BJ)": 7.44}, "agreement": "They agree on its sign, and span 1.25 eV (20% of ωB97M-V's).", "of_which_eV": {"zero-point": -0.01, "spin–orbit": 0.0}}, "the_ion's_relaxation_from_the_neutral's_structure_in_ωB97M-V_eV": -0.65, "the_orbital_that_is_emptied_in_ωB97M-V": {"percent_on": {"Co 3d": 89, "C 2p": 6}, "rms_radius_Å": 1.0, "without_that_electron_it_is_a": "doublet"}}, "attachment": {"adiabatic_electron_affinity": {"the_ion_is": "rearranged", "eV": {"ωB97M-V": 0.94, "PBE0-D3(BJ)": 1.06, "r²SCAN-D4": 0.7, "B2GP-PLYP-D3(BJ)": -0.63}, "agreement": "They disagree on its sign, and span 1.69 eV (180% of ωB97M-V's).", "of_which_eV": {"zero-point": 0.06, "spin–orbit": 0.0}}, "anion's_vertical_detachment_energy": {"the_ion_is": "rearranged", "eV": {"ωB97M-V": 1.73, "PBE0-D3(BJ)": 1.55, "r²SCAN-D4": 1.6, "B2GP-PLYP-D3(BJ)": 1.85}, "agreement": "They agree on its sign, and span 0.30 eV (17% of ωB97M-V's).", "of_which_eV": {"spin–orbit": 0.0}}, "the_extra_electron's_orbital_in_the_relaxed_anion_in_ωB97M-V": {"percent_on": {"Co 3d": 88, "C 2p": 8}, "rms_radius_Å": 1.1, "without_that_electron_it_is_a": "triplet"}, "notes": ["At the neutral's structure, CoCp(C2Me2)(CO)⁻ isn't bound in these calculations, so no vertical affinity is given.", "CoCp(C2Me2)(CO)⁻ has 1 new C–C contact at a bonding distance (1.48 Å).", "A spectrum is unlikely to show the adiabatic value, since that form is so unlike the neutral, and a barrier may lie between them.", "In the search's def2-SVP, the lowest form with the neutral's bonds is a doublet 0.8 eV higher, which may not be a minimum."]}, "breaking": {"a_threshold_is": "The least energy that an electron has to bring, for two parts at rest in their lowest forms. An ion can appear later than that, since no barrier or rate of breaking is calculated, and attachment happens only at the molecule's resonances, which aren't calculated either. A negative threshold means that the step gives out energy. To break a bond into neutrals or an ion pair, an electron usually has to excite the molecule first, which can take several eV more than the energy given. Only the breaks that are listed were calculated, and another, such as one within a ligand or the loss of H2 or HX, may need less.", "breaks": [{"parts": [{"species": "Co(C2Me2)(CO)", "name": "(2-butyne)(carbonyl)cobalt", "spins": {"Co(C2Me2)(CO)": "doublet", "Co(C2Me2)(CO)⁺": "triplet", "Co(C2Me2)(CO)⁻": "triplet"}, "in_ωB97M-V_eV": {"adiabatic ionisation energy": 5.91, "adiabatic electron affinity": 0.64}}, {"species": "Cp", "name": "cyclopentadienyl radical", "spins": {"Cp": "doublet", "Cp⁺": "triplet", "Cp⁻": "singlet"}, "in_ωB97M-V_eV": {"adiabatic ionisation energy": 8.32, "adiabatic electron affinity": 1.78}}], "thresholds": [{"bond dissociation energy at 0 K": "CoCp(C2Me2)(CO) → Co(C2Me2)(CO) + Cp", "eV": {"ωB97M-V": 2.96, "PBE0-D3(BJ)": 2.86, "r²SCAN-D4": 3.1, "B2GP-PLYP-D3(BJ)": 4.77}, "agreement": "They agree on its sign, and span 1.91 eV (65% of ωB97M-V's).", "of_which_eV": {"zero-point": -0.22, "spin–orbit": 0.0}}, {"dissociative ionisation": "e⁻ + CoCp(C2Me2)(CO) → Co(C2Me2)(CO)⁺ + Cp + 2 e⁻", "eV": {"ωB97M-V": 8.87, "PBE0-D3(BJ)": 8.97, "r²SCAN-D4": 9.72, "B2GP-PLYP-D3(BJ)": 10.17}, "agreement": "They agree on its sign, and span 1.30 eV (15% of ωB97M-V's).", "of_which_eV": {"zero-point": -0.25, "spin–orbit": -0.01}, "dissociation_energy_of_CoCp(C2Me2)(CO)⁺_into_these_in_ωB97M-V_eV": 2.68}, {"dissociative ionisation": "e⁻ + CoCp(C2Me2)(CO) → Co(C2Me2)(CO) + Cp⁺ + 2 e⁻", "eV": {"ωB97M-V": 11.28, "PBE0-D3(BJ)": 11.1, "r²SCAN-D4": 11.29, "B2GP-PLYP-D3(BJ)": 12.95}, "agreement": "They agree on its sign, and span 1.85 eV (16% of ωB97M-V's).", "of_which_eV": {"zero-point": -0.14, "spin–orbit": 0.0}, "dissociation_energy_of_CoCp(C2Me2)(CO)⁺_into_these_in_ωB97M-V_eV": 5.09}, {"dissociative attachment": "e⁻ + CoCp(C2Me2)(CO) → Co(C2Me2)(CO)⁻ + Cp", "eV": {"ωB97M-V": 2.32, "PBE0-D3(BJ)": 2.09, "r²SCAN-D4": 2.21, "B2GP-PLYP-D3(BJ)": 4.32}, "agreement": "They agree on its sign, and span 2.23 eV (96% of ωB97M-V's).", "of_which_eV": {"zero-point": -0.26, "spin–orbit": 0.0}, "dissociation_energy_of_CoCp(C2Me2)(CO)⁻_into_these_in_ωB97M-V_eV": 3.27}, {"dissociative attachment": "e⁻ + CoCp(C2Me2)(CO) → Co(C2Me2)(CO) + Cp⁻", "eV": {"ωB97M-V": 1.18, "PBE0-D3(BJ)": 1.13, "r²SCAN-D4": 1.41, "B2GP-PLYP-D3(BJ)": 2.93}, "agreement": "They agree on its sign, and span 1.80 eV (153% of ωB97M-V's).", "of_which_eV": {"zero-point": -0.22, "spin–orbit": 0.0}, "dissociation_energy_of_CoCp(C2Me2)(CO)⁻_into_these_in_ωB97M-V_eV": 2.12}, {"ion pair": "e⁻ + CoCp(C2Me2)(CO) → Co(C2Me2)(CO)⁺ + Cp⁻ + e⁻", "eV": {"ωB97M-V": 7.09, "PBE0-D3(BJ)": 7.24, "r²SCAN-D4": 8.03, "B2GP-PLYP-D3(BJ)": 8.33}, "agreement": "They agree on its sign, and span 1.24 eV (17% of ωB97M-V's).", "of_which_eV": {"zero-point": -0.24, "spin–orbit": -0.01}}]}, {"parts": [{"species": "CoCp(CO)", "name": "carbonyl(cyclopentadienyl)cobalt", "spins": {"CoCp(CO)": "triplet", "CoCp(CO)⁺": "quartet", "CoCp(CO)⁻": "doublet"}, "in_ωB97M-V_eV": {"adiabatic ionisation energy": 7.19, "adiabatic electron affinity": 0.83}}, {"species": "MeC≡CMe", "name": "2-butyne", "spins": {"MeC≡CMe": "singlet", "MeC≡CMe⁺": "doublet"}, "in_ωB97M-V_eV": {"adiabatic ionisation energy": 9.22}, "notes": ["No form of MeC≡CMe⁻ was found that holds its electron and lies less than 1 eV above MeC≡CMe, in ωB97X-D3(BJ) and without zero-point energy."]}], "thresholds": [{"bond dissociation energy at 0 K": "CoCp(C2Me2)(CO) → CoCp(CO) + MeC≡CMe", "eV": {"ωB97M-V": 0.72, "PBE0-D3(BJ)": 0.8, "r²SCAN-D4": 1.31, "B2GP-PLYP-D3(BJ)": 1.86}, "agreement": "They agree on its sign, and span 1.14 eV (158% of ωB97M-V's).", "of_which_eV": {"zero-point": -0.1, "spin–orbit": 0.0}}, {"dissociative ionisation": "e⁻ + CoCp(C2Me2)(CO) → CoCp(CO)⁺ + MeC≡CMe + 2 e⁻", "eV": {"ωB97M-V": 7.91, "PBE0-D3(BJ)": 8.07, "r²SCAN-D4": 8.89, "B2GP-PLYP-D3(BJ)": 9.6}, "agreement": "They agree on its sign, and span 1.69 eV (21% of ωB97M-V's).", "of_which_eV": {"zero-point": -0.1, "spin–orbit": 0.0}, "dissociation_energy_of_CoCp(C2Me2)(CO)⁺_into_these_in_ωB97M-V_eV": 1.72}, {"dissociative ionisation": "e⁻ + CoCp(C2Me2)(CO) → CoCp(CO) + MeC≡CMe⁺ + 2 e⁻", "eV": {"ωB97M-V": 9.94, "PBE0-D3(BJ)": 9.91, "r²SCAN-D4": 10.29, "B2GP-PLYP-D3(BJ)": 11.21}, "agreement": "They agree on its sign, and span 1.30 eV (13% of ωB97M-V's).", "of_which_eV": {"zero-point": -0.2, "spin–orbit": 0.0}, "dissociation_energy_of_CoCp(C2Me2)(CO)⁺_into_these_in_ωB97M-V_eV": 3.75}, {"dissociative attachment": "e⁻ + CoCp(C2Me2)(CO) → CoCp(CO)⁻ + MeC≡CMe", "eV": {"ωB97M-V": -0.11, "PBE0-D3(BJ)": -0.01, "r²SCAN-D4": 0.25, "B2GP-PLYP-D3(BJ)": 1.5}, "agreement": "They disagree on its sign, and span 1.61 eV (1464% of ωB97M-V's).", "of_which_eV": {"zero-point": -0.16, "spin–orbit": -0.01}, "dissociation_energy_of_CoCp(C2Me2)(CO)⁻_into_these_in_ωB97M-V_eV": 0.83}, {"ion pair": "e⁻ + CoCp(C2Me2)(CO) → CoCp(CO)⁻ + MeC≡CMe⁺ + e⁻", "eV": {"ωB97M-V": 9.11, "PBE0-D3(BJ)": 9.1, "r²SCAN-D4": 9.23, "B2GP-PLYP-D3(BJ)": 10.86}, "agreement": "They agree on its sign, and span 1.76 eV (19% of ωB97M-V's).", "of_which_eV": {"zero-point": -0.27, "spin–orbit": -0.01}}]}, {"parts": [{"species": "CoCp(C2Me2)", "name": "(2-butyne)(cyclopentadienyl)cobalt", "spins": {"CoCp(C2Me2)": "triplet", "CoCp(C2Me2)⁺": "quartet", "CoCp(C2Me2)⁻": "doublet"}, "in_ωB97M-V_eV": {"adiabatic ionisation energy": 6.52, "adiabatic electron affinity": 0.62}}, {"species": "CO", "name": "carbon monoxide", "spins": {"CO": "singlet", "CO⁺": "doublet"}, "in_ωB97M-V_eV": {"adiabatic ionisation energy": 14.21}, "notes": ["No form of CO⁻ was found that holds its electron and lies less than 1 eV above CO, in ωB97X-D3(BJ) and without zero-point energy."]}], "thresholds": [{"bond dissociation energy at 0 K": "CoCp(C2Me2)(CO) → CoCp(C2Me2) + CO", "eV": {"ωB97M-V": 0.56, "PBE0-D3(BJ)": 0.8, "r²SCAN-D4": 1.44, "B2GP-PLYP-D3(BJ)": 2.35}, "agreement": "They agree on its sign, and span 1.79 eV (320% of ωB97M-V's).", "of_which_eV": {"zero-point": -0.11, "spin–orbit": -0.01}}, {"dissociative ionisation": "e⁻ + CoCp(C2Me2)(CO) → CoCp(C2Me2)⁺ + CO + 2 e⁻", "eV": {"ωB97M-V": 7.07, "PBE0-D3(BJ)": 7.32, "r²SCAN-D4": 8.18, "B2GP-PLYP-D3(BJ)": 8.84}, "agreement": "They agree on its sign, and span 1.77 eV (25% of ωB97M-V's).", "of_which_eV": {"zero-point": -0.11, "spin–orbit": 0.0}, "dissociation_energy_of_CoCp(C2Me2)(CO)⁺_into_these_in_ωB97M-V_eV": 0.88}, {"dissociative ionisation": "e⁻ + CoCp(C2Me2)(CO) → CoCp(C2Me2) + CO⁺ + 2 e⁻", "eV": {"ωB97M-V": 14.77, "PBE0-D3(BJ)": 14.78, "r²SCAN-D4": 15.27, "B2GP-PLYP-D3(BJ)": 16.37}, "agreement": "They agree on its sign, and span 1.60 eV (11% of ωB97M-V's).", "of_which_eV": {"zero-point": -0.11, "spin–orbit": -0.01}, "dissociation_energy_of_CoCp(C2Me2)(CO)⁺_into_these_in_ωB97M-V_eV": 8.58}, {"dissociative attachment": "e⁻ + CoCp(C2Me2)(CO) → CoCp(C2Me2)⁻ + CO", "eV": {"ωB97M-V": -0.07, "PBE0-D3(BJ)": 0.2, "r²SCAN-D4": 0.56, "B2GP-PLYP-D3(BJ)": 1.05}, "agreement": "They disagree on its sign, and span 1.12 eV (1600% of ωB97M-V's).", "of_which_eV": {"zero-point": -0.2, "spin–orbit": 0.0}, "dissociation_energy_of_CoCp(C2Me2)(CO)⁻_into_these_in_ωB97M-V_eV": 0.88}, {"ion pair": "e⁻ + CoCp(C2Me2)(CO) → CoCp(C2Me2)⁻ + CO⁺ + e⁻", "eV": {"ωB97M-V": 14.15, "PBE0-D3(BJ)": 14.18, "r²SCAN-D4": 14.39, "B2GP-PLYP-D3(BJ)": 15.08}, "agreement": "They agree on its sign, and span 0.93 eV (7% of ωB97M-V's).", "of_which_eV": {"zero-point": -0.2, "spin–orbit": 0.0}}]}], "notes": ["In ωB97M-V the lowest dissociative ionisation here is e⁻ + CoCp(C2Me2)(CO) → CoCp(C2Me2)⁺ + CO + 2 e⁻, at 7.07 eV. It's the lowest in the other methods too.", "In ωB97M-V the lowest dissociative attachment here is e⁻ + CoCp(C2Me2)(CO) → CoCp(CO)⁻ + MeC≡CMe, at -0.11 eV. Another is lower in B2GP-PLYP-D3(BJ)."]}, "structures": [{"species": "CoCp(C2Me2)(CO)", "spin": "singlet", "in_ωB97X-D3(BJ)": {"parts": [{"part": "Co", "count": 1, "Hirshfeld_charge_e": 0.04}, {"part": "Cp", "count": 1, "distances_Å": {"Co–C": [2.048, 2.102, 2.102, 2.104, 2.105]}, "Hirshfeld_charge_e": -0.01}, {"part": "C2Me2", "count": 1, "distances_Å": {"Co–C": [1.986, 1.986]}, "Hirshfeld_charge_e": 0.0}, {"part": "CO", "count": 1, "distances_Å": {"Co–C": 1.747}, "Hirshfeld_charge_e": -0.03}], "angles_degrees": {"C–Co–C2Me2": [93], "C–Co–Cp": [134], "C2Me2–Co–Cp": [133]}, "zero_point_energy_eV": 4.926, "atoms_Å": "Co 0.000 0.000 0.000; C 1.407 1.315 0.843; C 0.562 0.809 1.860; C -0.789 1.178 1.555; C -0.791 1.917 0.346; C 0.564 1.965 -0.116; H 2.489 1.209 0.781; H 0.874 0.217 2.721; H -1.664 0.912 2.147; H -1.657 2.344 -0.155; H 0.904 2.447 -1.034; C -2.633 -1.727 0.161; C -1.172 -1.572 0.319; C 0.012 -1.897 0.588; C 1.131 -2.763 1.015; H -2.962 -2.731 0.474; H -3.172 -0.977 0.761; H -2.926 -1.576 -0.890; H 1.673 -2.311 1.860; H 0.770 -3.758 1.321; H 1.855 -2.891 0.195; C 0.261 -0.441 -1.670; O 0.427 -0.752 -2.761"}}, {"species": "CoCp(C2Me2)(CO)⁺", "spin": "doublet", "⟨S²⟩_in_ωB97M-V": 0.78, "spins_relaxed": ["doublet", "quartet"], "electronic_energies_of_other_low_spins_over_this_one_eV": {"quartet": {"ωB97M-V": 0.48, "PBE0-D3(BJ)": 0.55, "r²SCAN-D4": 1.07, "B2GP-PLYP-D3(BJ)": 0.94}}, "starts_relaxed": {"by the learned potential": 56, "by DFT": 5}, "in_ωB97X-D3(BJ)": {"parts": [{"part": "Co", "count": 1, "Hirshfeld_charge_e": 0.19, "Hirshfeld_spin": 0.97}, {"part": "Cp", "count": 1, "distances_Å": {"Co–C": [2.066, 2.075, 2.117, 2.133, 2.143]}, "Hirshfeld_charge_e": 0.32, "Hirshfeld_spin": 0.0}, {"part": "C2Me2", "count": 1, "distances_Å": {"Co–C": [2.134, 2.175]}, "Hirshfeld_charge_e": 0.33, "Hirshfeld_spin": 0.02}, {"part": "CO", "count": 1, "distances_Å": {"Co–C": 1.846}, "Hirshfeld_charge_e": 0.16, "Hirshfeld_spin": 0.01}], "angles_degrees": {"C–Co–C2Me2": [99], "C–Co–Cp": [126], "C2Me2–Co–Cp": [131]}, "zero_point_energy_eV": 4.918, "atoms_Å": "Co 0.000 0.000 0.000; C 1.425 1.249 0.943; C 0.460 0.774 1.869; C -0.838 1.290 1.492; C -0.685 1.998 0.299; C 0.723 1.934 -0.078; H 2.496 1.043 0.960; H 0.663 0.181 2.761; H -1.772 1.109 2.025; H -1.473 2.490 -0.272; H 1.164 2.404 -0.958; C -2.651 -1.752 0.043; C -1.226 -1.748 0.411; C -0.075 -1.986 0.777; C 1.185 -2.555 1.291; H -3.113 -2.674 0.428; H -3.176 -0.888 0.474; H -2.779 -1.734 -1.050; H 1.445 -2.124 2.268; H 1.057 -3.642 1.411; H 2.020 -2.384 0.596; C -0.461 -0.097 -1.784; O -0.768 -0.114 -2.869"}}, {"species": "CoCp(C2Me2)(CO)⁻", "spin": "doublet", "⟨S²⟩_in_ωB97M-V": 0.78, "starts_relaxed": {"by the learned potential": 28, "by DFT": 4}, "in_ωB97X-D3(BJ)": {"parts": [{"part": "Co", "count": 1, "Hirshfeld_charge_e": 0.07, "Hirshfeld_spin": 0.99}, {"part": "Cp", "count": 1, "distances_Å": {"Co–C": [2.102, 2.158, 2.159, 2.193, 2.194]}, "Hirshfeld_charge_e": -0.37, "Hirshfeld_spin": 0.05}, {"part": "C2Me2", "count": 1, "distances_Å": {"Co–C": [1.945, 2.485]}, "Hirshfeld_charge_e": -0.32, "Hirshfeld_spin": 0.03}, {"part": "CO", "count": 1, "distances_Å": {"Co–C": 1.908}, "Hirshfeld_charge_e": -0.38, "Hirshfeld_spin": -0.06}], "angles_degrees": {"C–Co–C2Me2": [51], "C–Co–Cp": [139], "C2Me2–Co–Cp": [170]}, "zero_point_energy_eV": 4.863, "atoms_Å": "Co 0.000 0.000 0.000; C 1.820 1.092 0.553; C 0.947 1.045 1.681; C -0.275 1.682 1.324; C -0.164 2.095 -0.039; C 1.143 1.761 -0.506; H 2.824 0.668 0.506; H 1.170 0.579 2.642; H -1.155 1.792 1.958; H -0.952 2.566 -0.629; H 1.532 1.941 -1.508; C -1.819 -3.199 -1.550; C -1.092 -2.028 -0.933; C 0.004 -1.942 -0.115; C 0.806 -3.103 0.406; H -1.365 -4.166 -1.276; H -2.876 -3.208 -1.234; H -1.823 -3.116 -2.650; H 0.811 -3.096 1.510; H 0.443 -4.095 0.073; H 1.861 -3.005 0.097; C -1.440 -0.601 -1.098; O -2.373 -0.129 -1.755"}}], "notes_on_the_results": {"doubts": ["The double hybrid lies 2.00 eV outside the other functionals' range for e⁻ + CoCp(C2Me2)(CO) → Co(C2Me2)(CO)⁻ + Cp (and over 0.6 eV for the vertical ionisation energy, the adiabatic ionisation energy, the adiabatic electron affinity and 11 more thresholds). Either side may be wrong, as where one determinant describes a species badly.", "In the reference determinant of B2GP-PLYP-D3(BJ), CoCp(C2Me2)(CO)⁺ is a mixture of spins (⟨S²⟩ is 0.91, against 0.75 for a pure doublet), which makes B2GP-PLYP-D3(BJ) less sure.", "In the reference determinant of B2GP-PLYP-D3(BJ), CoCp(C2Me2)(CO)⁻ is a mixture of spins (⟨S²⟩ is 0.93, against 0.75 for a pure doublet), which makes B2GP-PLYP-D3(BJ) less sure.", "In the reference determinant of B2GP-PLYP-D3(BJ), Co(C2Me2)(CO) is a mixture of spins (⟨S²⟩ is 1.71, against 0.75 for a pure doublet), which makes B2GP-PLYP-D3(BJ) less sure.", "In B2GP-PLYP-D3(BJ), Co(C2Me2)(CO) slid away from the electronic state that it started in.", "The methods disagree on the spin of Co(C2Me2)(CO)⁻: the singlet is lower in B2GP-PLYP-D3(BJ), by up to 0.95 eV. The relaxed Co(C2Me2)(CO)⁻ is taken as the triplet in every method.", "In the reference determinant of B2GP-PLYP-D3(BJ), Co(C2Me2)(CO)⁻ is a mixture of spins (⟨S²⟩ is 2.80, against 2.00 for a pure triplet), which makes B2GP-PLYP-D3(BJ) less sure.", "The methods disagree on the spin of CoCp(CO)⁺: the doublet is lower in r²SCAN-D4, by up to 0.11 eV. The relaxed CoCp(CO)⁺ is taken as the quartet in every method.", "In ωB97M-V, CoCp(CO)⁻ is a mixture of spins (⟨S²⟩ is 0.94, against 0.75 for a pure doublet), and no energy is corrected for that.", "The methods disagree on the spin of CoCp(C2Me2): the singlet is lower in r²SCAN-D4 and B2GP-PLYP-D3(BJ), by up to 0.30 eV. The relaxed CoCp(C2Me2) is taken as the triplet in every method.", "In the reference determinant of B2GP-PLYP-D3(BJ), CoCp(C2Me2) is a mixture of spins (⟨S²⟩ is 2.43, against 2.00 for a pure triplet), which makes B2GP-PLYP-D3(BJ) less sure.", "In the reference determinant of B2GP-PLYP-D3(BJ), CoCp(C2Me2)⁻ is a mixture of spins (⟨S²⟩ is 1.01, against 0.75 for a pure doublet), which makes B2GP-PLYP-D3(BJ) less sure.", "In the reference determinant of B2GP-PLYP-D3(BJ), CoCp(C2Me2)(CO) at the anion's structure is a mixture of spins (⟨S²⟩ is 2.53, against 2.00 for a pure triplet), which makes B2GP-PLYP-D3(BJ) less sure."]}, "run_times": ["ωB97X-D3(BJ) relaxations of a neutral species, with its vibrations, and its single points in four functionals and with spin–orbit coupling, and its ions at that structure, its Hartree–Fock orbitals and its dipole in small fields, in PySCF (23 atoms): 1,486 s on 16 vCPUs (Intel Xeon).", "search over the ions' shapes, conformers and spins, with the learned potential OrbMol-v2, 6 runs (10 to 23 atoms): 28 to 285 s each on 4 vCPUs (AMD EPYC).", "ωB97X-D3(BJ) relaxations of a cation, with its vibrations, and its single points in four functionals and with spin–orbit coupling, in PySCF (23 atoms): 3,691 s on 16 vCPUs (Intel Xeon).", "ωB97X-D3(BJ) relaxations of an anion, with its vibrations, and its single points in four functionals and with spin–orbit coupling, in PySCF (23 atoms): 4,096 s on 16 vCPUs (AMD EPYC).", "search over shapes, conformers and spins, with the learned potential OrbMol-v2 (13 atoms): 30 s on 4 vCPUs (AMD EPYC).", "ωB97X-D3(BJ) relaxations of a neutral species, with its vibrations, and its single points in four functionals and with spin–orbit coupling, and its ions at that structure, its Hartree–Fock orbitals and its dipole in small fields, in PySCF, 3 runs (13 to 21 atoms): 1,866 to 4,100 s each on 8 vCPUs (AMD EPYC).", "ωB97X-D3(BJ) relaxations of a cation, with its vibrations, and its single points in four functionals and with spin–orbit coupling, in PySCF, 3 runs (13 to 21 atoms): 1,116 to 4,059 s each on 8 vCPUs (AMD EPYC, Intel Xeon).", "ωB97X-D3(BJ) relaxations of an anion, with its vibrations, and its single points in four functionals and with spin–orbit coupling, in PySCF, 3 runs (13 to 21 atoms): 1,823 to 3,631 s each on 8 vCPUs (AMD EPYC).", "ωB97X-D3(BJ) relaxations of a neutral species, with its vibrations, and its single points in four functionals and with spin–orbit coupling, and its ions at that structure, its Hartree–Fock orbitals and its dipole in small fields, in PySCF, 3 runs (2 to 10 atoms): 21 to 519 s each on 4 vCPUs (AMD EPYC).", "ωB97X-D3(BJ) relaxations of a cation, with its vibrations, and its single points in four functionals and with spin–orbit coupling, in PySCF, 3 runs (2 to 10 atoms): 26 to 537 s each on 4 vCPUs (AMD EPYC).", "ωB97X-D3(BJ) relaxations of an anion, with its vibrations, and its single points in four functionals and with spin–orbit coupling, in PySCF (10 atoms): 441 s on 4 vCPUs (AMD EPYC).", "ωB97X-D3(BJ) relaxations of an anion, in PySCF, 2 runs (2 to 10 atoms): 14 to 78 s each on 4 vCPUs (AMD EPYC)."]}